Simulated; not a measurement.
{"formula": "Rb3NaV2O7", "space_group": "C2/m", "property": "band gap under pressure", "method": {"name": "r²SCAN, from cells of slightly less and more volume with the shape and atoms relaxed, at 0 K", "program": "dft", "known_error": "In our tests of r²SCAN on nine mostly stiff crystals without moments, the gap's dE/d ln V was on average 1.0 eV from the measured one and its dE/dP 7 meV per GPa, though a soft crystal's error per GPa can be many times that."}, "notes": ["The remaining notes are on the crystal's structure and ground state.", "In a chromate or an alkali metal's vanadate, the gap in r²SCAN can be too wide, as four were by 15 to 23% in our tests."], "caution": "Some of these results are doubtful; see the notes after them.", "structure": {"cell": {"a": 10.558, "b": 6.048, "c": 7.227, "beta": 100.07}, "sites": [["Rb", "2a", 0, 0, 0], ["Rb", "4i", 0.318, 0, 0.2938], ["Na", "2c", 0, 0, 0.5], ["V", "4i", 0.378, 0, 0.7872], ["O", "2b", 0, 0.5, 0], ["O", "4i", 0.2284, 0, 0.8362], ["O", "8j", 0.0972, 0.2717, 0.3353]], "relaxed_in": "r²SCAN", "starting_structure": "a calculated one, made by putting other elements into a structure from the Materials Project or the Crystallography Open Database and relaxing it with the learned potential PET-OMat"}, "values": {"gap_slope_with_pressure_meV_per_GPa": 18.4, "gap_slope_with_log_volume_eV": -0.62, "least_direct_gap_slope_with_log_volume_eV": -0.59, "hydrostatic_bulk_modulus_GPa": 33.6}, "ground_state": {"method": "r²SCAN", "program": "dft", "energy_above_hull_meV_per_atom": 0, "band_gap_eV": 3.85, "magnetic_order": "none"}, "notes_on_the_results": {"notes": ["With 2% less and more volume (steps of 0.02 in ln V), and the shape and atoms relaxed, the pressure changes by +0.70 and −0.64 GPa, which is a bulk modulus of 33.6 GPa. Each 1% of volume changes a by 0.39%, b by 0.25% and c by 0.29%, and the angles too.", "The r²SCAN gap changes by +13 meV when squeezed and by −12 meV when stretched, so dE/d ln V is −0.62 eV and dE/dP is 18.4 meV per GPa.", "The least direct gap changes by +12 meV when squeezed and by −12 meV when stretched, so its dE/d ln V is −0.59 eV and its dE/dP is 17.6 meV per GPa.", "A slope of under 1 eV in the volume is within the method's error, so even its sign is unsure."]}, "run_times": {"this_property": ["r²SCAN relaxation in a fixed cell, 9 runs (13 atoms, 180 k-points): from 11 s (3 steps) to 22 s (5 steps) on 16 vCPUs (Intel Xeon), summing to 2.4 min.", "r²SCAN single point with band energies, 3 runs (13 atoms, 48 k-points, bands at 59 k-points): 20 to 22 s each on 4 vCPUs (Intel Xeon), summing to 64 s.", "Together these used 42 vCPU-minutes."]}}